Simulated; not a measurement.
{"formula": "C10H8F3NO3S", "space_group": "P2_1", "property": "band gap", "method": {"name": "HSE06, without phonons or spin–orbit coupling, but for the values that name the coupling", "program": "dft", "known_error": "In our tests on crystals of molecules or rare-gas atoms, HSE06's gap was 2 to 4.6 eV narrower than our G₀W₀'s and 3.8 narrower than one measured band gap, though 0.3 above one edge of absorption."}, "notes": ["HSE06's band edges were sought on its k-mesh, at points where the ground state's bands lie at or near their edges, and where its own levels pointed to a narrower gap. So a place that symmetry doesn't fix is usually taken from those bands, and is only rough.", "Coordinates of k are in the reciprocal axes of the conventional cell."], "structure": {"cell": {"a": 7.708, "b": 7.844, "c": 8.692, "beta": 98.23}, "sites": [["C", "2a", 0.0015, 0, 0.1502], ["C", "2a", 0.0839, 0.4086, 0.6126], ["C", "2a", 0.1366, 0.6181, 0.7937], ["C", "2a", 0.1498, 0.0945, 0.093], ["C", "2a", 0.1817, 0.0694, 0.9407], ["C", "2a", 0.2518, 0.2115, 0.187], ["C", "2a", 0.3109, 0.1622, 0.8814], ["C", "2a", 0.3622, 0.7923, 0.4209], ["C", "2a", 0.382, 0.303, 0.1281], ["C", "2a", 0.4114, 0.2801, 0.9753], ["H", "2a", 0.0601, 0.4147, 0.9411], ["H", "2a", 0.0771, 0.7369, 0.7475], ["H", "2a", 0.1033, 0.9772, 0.8683], ["H", "2a", 0.2297, 0.2315, 0.3061], ["H", "2a", 0.248, 0.6409, 0.8828], ["H", "2a", 0.3325, 0.143, 0.7619], ["H", "2a", 0.4597, 0.3949, 0.2012], ["H", "2a", 0.5124, 0.3528, 0.9303], ["O", "2a", 0.0959, 0.3189, 0.5015], ["O", "2a", 0.1982, 0.5304, 0.6652], ["O", "2a", 0.2115, 0.6872, 0.1453], ["N", "2a", 0.0491, 0.9014, 0.2956], ["S", "2a", 0.1569, 0.7091, 0.2992], ["F", "2a", 0.3242, 0.8634, 0.5513], ["F", "2a", 0.4414, 0.9051, 0.3415], ["F", "2a", 0.4698, 0.6606, 0.4566]], "relaxed_in": "r²SCAN+rVV10", "starting_structure": "a measured one from the Crystallography Open Database"}, "values": {"band_gap_eV": 5.33, "gap_type": "indirect", "valence_top_at": "zone-boundary point k = (0.5, 0.5, −0.5)", "conduction_bottom_at": "zone-boundary point k = (0, 0.5, 0.5)", "least_direct_gap_eV": 5.4, "least_direct_gap_at": "near k = (0.33, 0.5, −0.33)", "band_gap_with_spin_orbit_eV": 5.33}, "ground_state": {"method": "r²SCAN+rVV10", "program": "dft", "energy_above_hull_meV_per_atom": 323, "band_gap_eV": 4.39, "magnetic_order": "none"}, "notes_on_the_results": {"notes": ["Spin–orbit coupling doesn't change the gap in r²SCAN on this structure, and so is taken not to change HSE06's.", "The remaining notes are on the crystal's structure and ground state.", "Its volume ends 7% smaller than in the measured structure from which it began. The calculation leaves out thermal and zero-point expansion."]}, "run_times": {"this_property": ["HSE06 single point with band energies (52 atoms, 12 k-points, bands at 7 k-points): 47 s on 16 vCPUs (AMD EPYC).", "r²SCAN single point, 2 runs (52 atoms): 8 s (3×3×3 k-mesh) and 20 s (80 k-points) on 16 vCPUs.", "r²SCAN single point with band energies, 3 runs (52 atoms, 3×3×3 k-mesh): from 19 s (bands at 24 k-points) to 34 s (bands at 74 k-points) on 16 vCPUs (AMD EPYC), summing to 77 s.", "r²SCAN+SOC single point with band energies (52 atoms, 3×3×3 k-mesh, with a search for the band edges over many further k-points): 2.4 min on 16 vCPUs (AMD EPYC).", "Together these used 79 vCPU-minutes.", "Of these, the runs added for a study of the band edges with spin–orbit coupling (methods run: r²SCAN, r²SCAN+SOC) used 66 vCPU-minutes.", "A calculation may also rest on runs that weren't added for it."]}}